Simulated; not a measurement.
{"formula": "SrTcH9", "space_group": "P6_3/mmc", "property": "electric field gradients and quadrupole couplings", "method": {"name": "r²SCAN", "program": "dft", "known_error": "In our tests on 74 crystals, 83 quadrupole couplings of various elements lay typically 10% from the measured ones, and within 25% four times in five, though small ones can be far off."}, "notes": ["The gradients are for atoms at rest. Vzz is the tensor's principal value of largest size. A coupling is the size of eQVzz/h, for the isotope's tabulated quadrupole moment Q (Stone, IAEA, INDC(NDS)-0833, 2021). A site's number counts its element's sites in the structure's order.", "Our tests had no ²H.", "The remaining notes are on the crystal's structure and ground state.", "The gap in r²SCAN is typically 20 to 30% too narrow, by our tests."], "values": {"sites": {"Sr": {"Vzz_1e21_V_per_m2": -1.55, "asymmetry": 0.0, "isotope": "87Sr", "quadrupole_coupling_size_MHz": 11.4, "highest_NQR_line_MHz": 1.9}, "Tc": {"Vzz_1e21_V_per_m2": 2.03, "asymmetry": 0.0, "isotope": "99Tc", "quadrupole_coupling_size_MHz": 6.33, "highest_NQR_line_MHz": 1.06}, "H1": {"Vzz_1e21_V_per_m2": 1.31, "asymmetry": 0.27, "Vzz_axis": "at right angles to c (towards a neighbouring Tc)", "isotope": "2H", "quadrupole_coupling_size_MHz": 0.091, "highest_NQR_line_MHz": 0.074}, "H2": {"Vzz_1e21_V_per_m2": 1.09, "asymmetry": 0.2, "Vzz_axis": "towards a neighbouring Tc", "isotope": "2H", "quadrupole_coupling_size_MHz": 0.075, "highest_NQR_line_MHz": 0.06}}}, "structure": {"cell": {"a": 5.008, "c": 9.181}, "sites": [["Sr", "2a", 0, 0, 0], ["Tc", "2c", "1/3", "2/3", 0.25], ["H", "6h", 0.1447, 0.2894, 0.25], ["H", "12k", 0.4711, 0.9422, 0.1213]], "relaxed_in": "r²SCAN", "starting_structure": "a guess, made by putting other elements into another crystal's structure, and relaxing or resizing it with learned potentials"}, "ground_state": {"method": "r²SCAN", "program": "dft", "energy_above_hull_meV_per_atom": 0, "magnetic_order": "none"}, "run_times": {"this_property": ["r²SCAN single point with electric field gradients (22 atoms, 256 k-points): 8 s on 4 vCPUs (Intel Xeon)."]}}